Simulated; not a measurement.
{"defect": "a vacancy of Si", "place": "0.6 Å into the 4H-SiC from interface 1, the Si face, (0001), of 4H-SiC under SiO₂", "stack": "SiO₂ on the polar faces of 4H-SiC (model 3)", "series": ["the Si vacancy in a stack of SiO₂ on the polar faces of 4H-SiC (model 3), by its depth at interface 1, the Si face, (0001), of 4H-SiC under SiO₂"], "model": "The clean cell has 280 atoms and is 11.1 × 11.1 Å in the plane. It repeats 15 Å of 4H-SiC and 12 Å of amorphous SiO₂, with no vacuum. In the plane the 4H-SiC has r²SCAN's lattice constant (a = 3.078 Å). The film is one small, fully bonded network of about 2.2 g/cm³, which stands in for the glass. Interface 1 has 11 Si–O bonds to the film, with one C adatom on a hollow between three Si (the H3 site). Interface 2 has six C–Si and three C–O bonds to the film. The cell is one of 48 networks that were annealed by switching bonds under a model of springs, with eight H atoms on chosen sorts of site. The learned potential PET-MAD relaxed the lowest, and r²SCAN chose among eight for a low energy, a clean gap, a small field in the channel and a usual density. The cell was aged until 47 anneals and pushes with PET-MAD proposed nothing that r²SCAN put 0.01 eV lower. r²SCAN then relaxed its atoms and its period. A real interface has many local structures, and this is only one.", "method": "Plane-wave PAW DFT in our DFT code, with waves that fade out about a cutoff of 510 eV and end at 561, the one k-point (¼, ¼, ¼) and 0.01 eV of Gaussian smearing. The meta-GGA r²SCAN and the screened hybrid HSE06 each relaxed all the atoms, at a fixed lattice. The learned potential PET-MAD, which knows no charge, relaxed 82 starts near this site and proposed 32 forms. Rough neutral single points, and then the relaxed states' orbitals, suggested which charges could be stable with the Fermi level between about -1.6 and 4.7 eV on HSE06's scale below. No charge past ±4 was tried, nor past ±2 in a cell that differs from the clean one only by an O atom or an added H. r²SCAN relaxed the likeliest forms, and some that were built by rule, with the charge +4, +2, +1, 0, −1, −2, −3 or −4. In each charge that it held, it also relaxed any new form among the lowest two that another learned potential found from those forms and 32 or more distortions. That search had two rounds, whose starts and forms are counted together, repeats included. The second had more and other distortions, and handed up to twice as many forms to r²SCAN. HSE06 relaxed the lowest of them and further starts, with the charge +2, +1, 0, −1, −2, −3 or −4. Each charge's lowest state was then solved again, in every functional, with a free spin and a search for lower electronic states. A charge counts only if it stays at the defect. Its periodic images are removed by this study's own solution of Komsa and Pasquarello's model, with a Gaussian charge and a fitted dipole between layers of calculated permittivity, lined up at the far atoms. As a check, HSE06 relaxed each state again in a cell of twice the area, without that search. A layer's band edges are calculated apart, in the same functional on a k-mesh, and lined up by the potential at its inner atoms. They are the bulk material's, and lack a thin layer's confinement, though a monolayer's are those of the lone sheet. A crystal's have r²SCAN's shift from spin–orbit coupling, which nothing else has, and a glass's lie in the tails of its bands. No energy has vibrations or temperature.", "known_errors": "Against 10 measured levels of dangling bonds at Si and SiC under SiO₂, HSE06 was 0.58 eV off on average (28% of the gap). That failed our check, as it did no better between like cases than predicting no change. On Si its +1/0 levels were on average 0.31 eV too low (28%), and its 0/−1 levels 0.13 eV too high (12%). On SiC those of a C adatom over a second-layer C, which may not be the measured centre, were 2.01 eV too high (62%). On the hollow site, which was tried afterwards, its +1/0 level was 0.43 eV too low (13%), and its 0/−1 level 0.92 eV too high (28%). Against 46 measured levels of main-group defects in bulk crystals, placed in the middle of such stacks' channels, HSE06 gave a value for 43, and was 0.13 eV off on average (7% of the gap). That missed our marks, but beat predicting no change between like cases. Against 24 measured levels of transition metals placed likewise, HSE06 was 0.18 eV off on average (13% of the gap). That passed our check. Against 9 measured levels in insulators, which are less surely assigned, HSE06 gave a value for 7, and was 0.54 eV off on average (8% of the insulator's calculated gap), mostly too low. That missed our marks, but beat predicting no change between like cases. Against 36 measured valence offsets at insulators, HSE06 was 0.73 eV off on average (36% of their size), mostly too low. That missed our marks, but beat predicting no change between like cases. HSE06's isotropic hyperfine couplings were a median of 22% from 9 measured ones. That missed our marks, but beat predicting no change between like cases. This stack's HSE06 barrier for holes from 4H-SiC into amorphous SiO₂, at its (0001) face, is 0.30 eV (11%) under the median of 4 laboratories' measurements, which span 1.1 eV. This stack's HSE06 barrier for electrons from the valence edge of 4H-SiC into amorphous SiO₂, at its (0001) face, is 1.05 eV (18%) under one laboratory's measurement. A 4×4 k-mesh moved r²SCAN's formation energies of seven defects by up to 0.03 eV (about 1%) in a stack on Si that is 12 Å wide, and a Si vacancy's by 0.18 eV (about 5%) in one of 11 Å. The search for forms had one round unless the method says two, and it can miss a lower one, above all in a glass. After one round, a harder search put some charge over 0.1 eV lower in r²SCAN in 18 of 70 random defects, by 0.55 eV on average (19% of those formation energies) and up to 1.3. After two, a third round did so in 8 of 50 others, by 0.47 eV on average (23% of those formation energies) and up to 1.0. A state with fewer than two unpaired electrons had our DFT code's light search for lower electronic states, and its standard one lowered none of 180 such states. In 139 defects, VASP's r²SCAN levels on the same structures differed by 0.02 eV on average (0.8% of the first layer's HSE06 gap).", "notes": ["In HSE06's charge +2, +1 and 0 a neighbouring C has moved into the vacant site and left its own, which makes another defect. So a level between such a charge and another joins two different defects.", "In HSE06 these atoms have left their sites in the clean stack, by up to 3.1 Å: in charge +2, O261; in charge +1, C152, Si194 and O253; in charge 0, O253 and O261; in charge −2, −3 and −4, O253. The energies and levels of such a charge include that rearrangement.", "In charge −1 the atoms ended in different forms in HSE06 and r²SCAN, so part of their difference is one of structure.", "In HSE06's charge +2 and +1 the defect's rebonding has left Si194 short of a bond, about 4 Å away and 2.3 Å into the amorphous SiO₂ from interface 1, the Si face, (0001), of 4H-SiC under SiO₂. In charge +1 an unpaired electron is centred there. A carrier on such an atom counts as staying at the defect, but the place given and the model of the images don't follow it there. ", "HSE06's charge +1 has opposed spins, and is a broken-symmetry state.", "At a level outside the gap of 4H-SiC, one of the two charges would in time give its carrier to those bands. It stays at the defect here, since this thin cell's gap is wider or its own atoms hold it."], "conventions": "Edges, levels and orbitals count from each functional's own valence edge of 4H-SiC, where that layer comes nearest to the defect. A formation energy has the Fermi level there, and exchanges atoms with Si. A solid element has its r²SCAN structure, a dense k-mesh, and no spin unless it's Cr, Mn, Fe, Co or Ni. Atoms keep their numbers in the clean stack. The near atoms' places count from the defect's centre, with z across the layers. Each is at its periodic image nearest that, so a bond may cross the cell's edge. An IAO charge is an atom's charge in our DFT code's intrinsic atomic orbitals. A distortion includes any shift of whole layers against each other, which so small a cell can exaggerate.", "the_site_in_the_clean_stack_in_HSE06": {"atoms": [{"atom": "Si168", "bonds_angstrom": ["O 1.689", "C 1.880", "C 1.900", "C 1.923"], "bond_angles_degrees": [99.7, 105.4, 106.8, 110.5, 114.5, 120.2], "iao_charge": 1.26}], "distances_between_its_neighbours_angstrom": [2.73, 2.95, 3.04, 3.05, 3.13, 3.18]}, "band_edges_eV": {"HSE06": {"4H-SiC": {"valence": 0.0, "conduction": 3.13}, "amorphous SiO₂": {"valence": -2.52, "conduction": 4.95}}, "HISS": {"4H-SiC": {"valence": 0.0, "conduction": 3.67}, "amorphous SiO₂": {"valence": -2.88, "conduction": 5.66}}, "TASK": {"4H-SiC": {"valence": 0.0, "conduction": 2.96}, "amorphous SiO₂": {"valence": -2.31, "conduction": 6.19}}, "r²SCAN": {"4H-SiC": {"valence": 0.0, "conduction": 2.6}, "amorphous SiO₂": {"valence": -2.08, "conduction": 4.29}}, "G₀W₀ from HSE06, in the bulk crystal, on HSE06's scale, with no like correction to the defect's levels": {"known_error": "G₀W₀'s edges aren't shown to be better than the hybrids'.", "4H-SiC": {"valence": -0.68, "conduction": 3.01}}}, "lowest held charges as the Fermi level rises through the gap of 4H-SiC": {"HSE06": ["+2", "+1", "0", "−2", "−3"], "HISS": ["+2", "+1", "0", "−2", "−3"], "TASK": ["+2", "+1", "−2", "−3"], "r²SCAN": ["+2", "+1", "0", "−2", "−3"]}, "charge_transition_levels": [{"charges": "+2/+1", "eV": {"HSE06": 1.34, "HISS": 1.34, "TASK": 0.54, "r²SCAN": 0.64}, "against 4H-SiC": {"in the gap": ["HSE06", "HISS", "TASK", "r²SCAN"]}, "in_HSE06": {"both_charges_can_be_the_lowest": true, "mass_weighted_distortion_angstrom_root_u": 12.1, "note": "The two charges differ in their bonds, so the distortion and any relaxation energy include that rebonding, which may have a barrier.", "from the edges of 4H-SiC, eV": {"over_valence": 1.34, "under_conduction": 1.8}, "from the edges of amorphous SiO₂, eV": {"over_valence": 3.85, "under_conduction": 3.62}, "at the fixed atoms of charge +1": {"vertical_level_eV": 0.52, "relaxation_energy_eV": 0.82}, "eV in a cell of twice the area": 1.29}}, {"charges": "+1/0", "eV": {"HSE06": 1.86, "HISS": 2.29, "TASK": 1.88, "r²SCAN": 1.59}, "against 4H-SiC": {"in the gap": ["HSE06", "HISS", "TASK", "r²SCAN"]}, "in_HSE06": {"both_charges_can_be_the_lowest": true, "mass_weighted_distortion_angstrom_root_u": 14.5, "note": "The two charges differ in their bonds, so the distortion and any relaxation energy include that rebonding, which may have a barrier.", "from the edges of 4H-SiC, eV": {"over_valence": 1.86, "under_conduction": 1.28}, "from the edges of amorphous SiO₂, eV": {"over_valence": 4.37, "under_conduction": 3.1}, "at the fixed atoms of charge +1": {"vertical_level_eV": 3.09, "relaxation_energy_eV": 1.24}, "at the fixed atoms of charge 0": {"vertical_level_eV": 1.08, "relaxation_energy_eV": 0.78}, "eV in a cell of twice the area": 1.83}}, {"charges": "0/−1", "eV": {"HSE06": 2.42, "HISS": 2.83, "TASK": 1.8, "r²SCAN": 1.82}, "against 4H-SiC": {"in the gap": ["HSE06", "HISS", "TASK", "r²SCAN"]}, "in_HSE06": {"both_charges_can_be_the_lowest": false, "mass_weighted_distortion_angstrom_root_u": 18.7, "note": "The two charges differ in their bonds, so the distortion and any relaxation energy include that rebonding, which may have a barrier.", "from the edges of 4H-SiC, eV": {"over_valence": 2.42, "under_conduction": 0.71}, "from the edges of amorphous SiO₂, eV": {"over_valence": 4.94, "under_conduction": 2.53}, "at the fixed atoms of charge 0": {"vertical_level_eV": 3.54}, "at the fixed atoms of charge −1": {"vertical_level_eV": 1.11, "relaxation_energy_eV": 1.31}, "eV in a cell of twice the area": 2.54}}, {"charges": "0/−2", "eV": {"HSE06": 2.27, "HISS": 2.65, "TASK": 1.6, "r²SCAN": 1.69}, "against 4H-SiC": {"in the gap": ["HSE06", "HISS", "TASK", "r²SCAN"]}, "in_HSE06": {"both_charges_can_be_the_lowest": true, "mass_weighted_distortion_angstrom_root_u": 19.0, "note": "The two charges differ in their bonds, so the distortion and any relaxation energy include that rebonding, which may have a barrier.", "from the edges of 4H-SiC, eV": {"over_valence": 2.27, "under_conduction": 0.86}, "from the edges of amorphous SiO₂, eV": {"over_valence": 4.79, "under_conduction": 2.68}, "eV in a cell of twice the area": 2.36}}, {"charges": "−1/−2", "eV": {"HSE06": 2.12, "HISS": 2.46, "TASK": 1.39, "r²SCAN": 1.56}, "against 4H-SiC": {"in the gap": ["HSE06", "HISS", "TASK", "r²SCAN"]}, "in_HSE06": {"both_charges_can_be_the_lowest": false, "mass_weighted_distortion_angstrom_root_u": 10.6, "note": "The two charges differ in their bonds, so the distortion and any relaxation energy include that rebonding, which may have a barrier.", "from the edges of 4H-SiC, eV": {"over_valence": 2.12, "under_conduction": 1.02}, "from the edges of amorphous SiO₂, eV": {"over_valence": 4.63, "under_conduction": 2.84}, "at the fixed atoms of charge −1": {"vertical_level_eV": 3.12}, "at the fixed atoms of charge −2": {"vertical_level_eV": 1.56, "relaxation_energy_eV": 0.56}, "eV in a cell of twice the area": 2.18}}, {"charges": "−2/−3", "eV": {"HSE06": 2.97, "HISS": 3.42, "TASK": 2.58, "r²SCAN": 2.59}, "against 4H-SiC": {"in the gap": ["HSE06", "HISS", "TASK", "r²SCAN"]}, "in_HSE06": {"both_charges_can_be_the_lowest": true, "mass_weighted_distortion_angstrom_root_u": 1.1, "from the edges of 4H-SiC, eV": {"over_valence": 2.97, "under_conduction": 0.16}, "from the edges of amorphous SiO₂, eV": {"over_valence": 5.49, "under_conduction": 1.98}, "at the fixed atoms of charge −2": {"vertical_level_eV": 3.4, "relaxation_energy_eV": 0.42}, "at the fixed atoms of charge −3": {"vertical_level_eV": 2.55, "relaxation_energy_eV": 0.43}, "eV in a cell of twice the area": 3.03}}, {"charges": "−3/−4", "eV": {"HSE06": 3.61, "HISS": 4.11, "TASK": 3.26, "r²SCAN": 3.12}, "against 4H-SiC": {"over the conduction edge": ["HSE06", "HISS", "TASK", "r²SCAN"]}, "in_HSE06": {"both_charges_can_be_the_lowest": true, "mass_weighted_distortion_angstrom_root_u": 1.1, "from the edges of 4H-SiC, eV": {"over_valence": 3.61, "under_conduction": -0.47}, "from the edges of amorphous SiO₂, eV": {"over_valence": 6.13, "under_conduction": 1.35}, "at the fixed atoms of charge −4": {"vertical_level_eV": 3.17, "relaxation_energy_eV": 0.44}, "eV in a cell of twice the area": 3.51}}], "U = E(q+1) + E(q−1) − 2E(q), in eV, by q": {"+1": {"HSE06": 0.52, "HISS": 0.96, "TASK": 1.33, "r²SCAN": 0.95}, "0": {"HSE06": 0.57, "HISS": 0.54, "TASK": -0.08, "r²SCAN": 0.23}, "−1": {"HSE06": -0.31, "HISS": -0.37, "TASK": -0.4, "r²SCAN": -0.26}, "−2": {"HSE06": 0.86, "HISS": 0.95, "TASK": 1.18, "r²SCAN": 1.03}, "−3": {"HSE06": 0.63, "HISS": 0.69, "TASK": 0.69, "r²SCAN": 0.53}}, "charge_states": [{"charge": "+2", "formation_energy_eV": {"HSE06": 3.96, "HISS": 3.89, "r²SCAN": 4.88}, "in_HSE06": {"net_spin_moment_mu_B": 0, "atoms": [{"atom": "O253", "bonds_angstrom": {"C152": 1.226}, "iao_charge": -0.48, "iao_charge_in_the_clean_stack": -0.9}, {"atom": "C152", "bonds_angstrom": {"O253": 1.226, "C154": 1.552, "C155": 1.557}, "bond_angles_degrees": [118.4, 118.8, 122.7], "iao_charge": 0.41, "iao_charge_in_the_clean_stack": -1.11}, {"atom": "C154", "bonds_angstrom": {"C152": 1.552, "Si167": 1.937, "Si170": 1.983, "Si139": 2.001}, "bond_angles_degrees": [102.1, 103.6, 107.9, 111.3, 113.2, 117.8], "iao_charge": -0.77, "iao_charge_in_the_clean_stack": -1.03}, {"atom": "C155", "bonds_angstrom": {"C152": 1.557, "Si173": 1.897, "Si140": 1.95, "Si171": 1.962}, "bond_angles_degrees": [103.2, 104.1, 106.1, 107.5, 116.6, 118.0], "iao_charge": -0.82, "iao_charge_in_the_clean_stack": -1.07}, {"atom": "Si137", "bonds_angstrom": {"C133": 1.839, "C123": 1.846, "C122": 1.847, "O261": 1.882}, "bond_angles_degrees": [99.0, 108.8, 109.0, 110.8, 113.7, 114.6], "iao_charge": 1.21, "iao_charge_in_the_clean_stack": 1.07}, {"atom": "Si166", "bonds_angstrom": {"O261": 1.771, "C159": 1.839, "C151": 1.872, "Si194": 2.435}, "bond_angles_degrees": [104.1, 106.1, 107.4, 110.0, 112.6, 116.0], "iao_charge": 0.98, "iao_charge_in_the_clean_stack": 1.26}, {"atom": "Si178", "bonds_angstrom": {"O271": 1.62, "C160": 1.799, "O261": 1.821, "C153": 1.83}, "bond_angles_degrees": [98.7, 107.9, 108.2, 112.3, 112.7, 116.9], "iao_charge": 1.44, "iao_charge_in_the_clean_stack": 1.28}, {"atom": "Si194", "bonds_angstrom": {"O265": 1.569, "O248": 1.586, "Si166": 2.435}, "bond_angles_degrees": [111.0, 116.6, 131.8], "iao_charge": 1.38, "iao_charge_in_the_clean_stack": 1.81}], "distances_across_the_defect_angstrom": {"O253–C152": 1.23, "C152–C154": 1.55, "C152–C155": 1.56, "O253–C155": 2.4, "O253–C154": 2.4, "C154–C155": 2.73}, "new_bonds_angstrom": {"Si137–O261": 1.88, "C152–C154": 1.55, "C152–C155": 1.56, "C152–O253": 1.23, "Si166–Si194": 2.43, "Si178–O261": 1.82}, "broken_bonds_angstrom": {"Si137–C152": 3.54, "C152–Si166": 3.54, "C152–Si178": 3.63, "Si194–O253": 2.95, "Si194–O261": 3.38}, "largest_move_of_a_host_atom_angstrom": {"within 5 Å": 2.78, "beyond": 0.31}, "included_correction_for_periodic_images_eV": 0.44, "near_atoms_angstrom": {"C152": [0.55, 0.22, -0.05], "O253": [-0.13, 0.02, 0.95], "C154": [1.42, -0.95, -0.59], "C155": [0.59, 1.65, -0.65], "O261": [-1.96, -0.47, -0.87], "Si167": [0.96, -2.75, -0.06], "Si166": [-2.15, -2.08, -0.16], "Si171": [-0.69, 2.97, 0.01], "Si139": [1.4, -1.08, -2.59], "Si178": [-3.02, 0.87, -0.23], "Si140": [0.54, 1.78, -2.6], "Si137": [-1.67, -0.41, -2.73], "Si173": [2.33, 2.26, -0.2], "Si170": [3.32, -0.54, -0.17], "C151": [-0.78, -3.25, -0.68], "O223": [0.88, -2.93, 1.57], "Si194": [-2.09, -1.76, 2.26], "O271": [-3.16, 0.84, 1.38], "C153": [-2.4, 2.53, -0.71], "C122": [-0.34, -1.6, -3.17], "C123": [-1.2, 1.31, -3.2], "O265": [-1.24, -2.78, 3.08], "O248": [-2.93, -0.81, 3.22], "C159": [-3.86, -2.58, -0.61], "C160": [-4.58, 0.35, -0.95], "C133": [-3.34, -0.92, -3.3]}}, "change of HSE06's formation energy in a cell of twice the area, eV": -0.05, "higher_forms_without_the_electronic_search": {"HSE06": [{"eV_higher": 0.16, "net_spin_moment_mu_B": 0, "new_bonds_angstrom": {"Si137–O261": 1.82, "C152–C154": 1.51, "C152–C155": 1.54, "C152–O253": 1.32, "Si166–Si194": 2.34, "Si178–O261": 1.85}, "broken_bonds_angstrom": {"Si137–C152": 3.55, "C152–Si166": 3.41, "C152–Si178": 3.64, "Si194–O261": 3.04}}], "r²SCAN": [{"eV_higher": 0.14, "net_spin_moment_mu_B": 0, "new_bonds_angstrom": {"Si137–O261": 1.82, "C152–C154": 1.51, "C152–C155": 1.54, "C152–O253": 1.33, "Si166–Si194": 2.34, "Si178–O261": 1.85}, "broken_bonds_angstrom": {"Si137–C152": 3.55, "C152–Si166": 3.41, "C152–Si178": 3.63, "Si194–O261": 3.05}}, {"eV_higher": 0.33, "net_spin_moment_mu_B": 0, "new_bonds_angstrom": {"Si137–O261": 1.65, "C152–C154": 1.33, "C152–C155": 1.35, "Si166–Si194": 2.35, "Si178–O253": 1.7}, "broken_bonds_angstrom": {"Si137–C152": 3.4, "C152–Si166": 3.78, "C152–Si178": 3.89, "Si194–O261": 3.1}}, {"eV_higher": 0.59, "net_spin_moment_mu_B": 0, "new_bonds_angstrom": {"Si137–O261": 1.88, "C152–C154": 1.5, "C152–C155": 1.5, "Si166–O253": 1.64, "Si178–O261": 1.84}, "broken_bonds_angstrom": {"Si137–C152": 3.59, "C152–Si166": 3.64, "C152–Si178": 3.65, "Si194–O261": 4.02}}, {"eV_higher": 1.14, "net_spin_moment_mu_B": 0, "new_bonds_angstrom": {"Si137–Si166": 2.45, "C152–C154": 1.48, "C152–C155": 1.49, "C152–O253": 1.37, "Si178–O261": 1.86}, "broken_bonds_angstrom": {"Si137–C152": 3.55, "C152–Si166": 3.47, "C152–Si178": 3.82}}, {"eV_higher": 1.39, "net_spin_moment_mu_B": 0, "new_bonds_angstrom": {"C152–C154": 1.48, "C154–C155": 1.54, "C154–O253": 1.34}, "broken_bonds_angstrom": {"Si139–C154": 3.54, "C154–Si167": 3.52, "C154–Si170": 4.12}}, {"eV_higher": 1.49, "net_spin_moment_mu_B": 0, "new_bonds_angstrom": {"C152–C155": 1.5, "C154–C155": 1.51, "C155–O253": 1.34}, "broken_bonds_angstrom": {"Si140–C155": 3.7, "C155–Si171": 3.79, "C155–Si173": 3.73}}, {"eV_higher": 4.08, "net_spin_moment_mu_B": 0, "new_bonds_angstrom": {"Si166–O253": 1.69}, "broken_bonds_angstrom": {"C159–Si166": 2.99}}]}}, {"charge": "+1", "formation_energy_eV": {"HSE06": 5.3, "HISS": 5.22, "r²SCAN": 5.52}, "in_HSE06": {"net_spin_moment_mu_B": 1, "atoms": [{"atom": "O253", "bonds_angstrom": {"Si166": 1.595, "Si194": 1.649}, "bond_angles_degrees": [146.3], "iao_charge": -0.9, "iao_charge_in_the_clean_stack": -0.9}, {"atom": "C152", "bonds_angstrom": {"C155": 1.485, "Si173": 1.883, "Si140": 1.935, "Si171": 1.95}, "bond_angles_degrees": [105.0, 105.7, 105.7, 106.8, 108.4, 124.0], "iao_charge": -0.77, "iao_charge_in_the_clean_stack": -1.11}, {"atom": "C154", "bonds_angstrom": {"C155": 1.47, "Si167": 1.937, "Si170": 1.983, "Si139": 2.0}, "bond_angles_degrees": [101.8, 102.5, 104.3, 111.0, 111.5, 123.0], "iao_charge": -0.69, "iao_charge_in_the_clean_stack": -1.03}, {"atom": "C155", "bonds_angstrom": {"C154": 1.47, "C152": 1.485}, "bond_angles_degrees": [137.8], "iao_charge": -0.12, "iao_charge_in_the_clean_stack": -1.07}, {"atom": "Si194", "bonds_angstrom": {"O265": 1.626, "O248": 1.627, "O253": 1.649}, "bond_angles_degrees": [100.4, 104.4, 117.0], "iao_charge": 1.4, "iao_charge_in_the_clean_stack": 1.81}, {"atom": "Si137", "bonds_angstrom": {"O261": 1.832, "C123": 1.852, "C133": 1.855, "C122": 1.855}, "bond_angles_degrees": [99.3, 110.5, 110.5, 110.9, 112.0, 113.2], "iao_charge": 1.21, "iao_charge_in_the_clean_stack": 1.07}, {"atom": "Si140", "bonds_angstrom": {"C127": 1.872, "C128": 1.882, "C123": 1.889, "C152": 1.935}, "bond_angles_degrees": [107.4, 109.1, 109.2, 109.5, 109.7, 111.9], "iao_charge": 1.06, "iao_charge_in_the_clean_stack": 1.05}, {"atom": "Si166", "bonds_angstrom": {"O253": 1.595, "O261": 1.785, "C159": 1.837, "C151": 1.863}, "bond_angles_degrees": [99.6, 104.0, 110.2, 112.3, 113.0, 116.2], "iao_charge": 1.42, "iao_charge_in_the_clean_stack": 1.26}], "distances_across_the_defect_angstrom": {"C154–C155": 1.47, "C152–C155": 1.48, "C152–C154": 2.76, "O253–C155": 3.75, "O253–C154": 4.11, "O253–C152": 4.82}, "new_bonds_angstrom": {"Si137–O261": 1.83, "Si140–C152": 1.94, "C152–C155": 1.48, "C152–Si171": 1.95, "C152–Si173": 1.88, "C154–C155": 1.47, "Si166–O253": 1.6, "Si178–O261": 1.82}, "broken_bonds_angstrom": {"Si137–C152": 3.67, "Si140–C155": 2.74, "C152–Si166": 4.71, "C152–Si178": 3.74, "C155–Si171": 3.04, "C155–Si173": 2.68, "Si194–O261": 4.18}, "largest_move_of_a_host_atom_angstrom": {"within 5 Å": 3.08, "beyond": 0.34}, "hirshfeld_spins": {"C155": 1.1, "Si194": -0.64}, "hyperfine_couplings_MHz": [{"atom": "Si194", "isotope": "Si-29", "isotropic": 1299.4, "principal_values": [1237.7, 1238.4, 1422.1]}, {"atom": "C155", "isotope": "C-13", "isotropic": 401.1, "principal_values": [270.2, 464.8, 468.2]}, {"atom": "Si170", "isotope": "Si-29", "isotropic": -132.1, "principal_values": [-150.9, -124.1, -121.4]}, {"atom": "O265", "isotope": "O-17", "isotropic": 68.8, "principal_values": [55.6, 56.7, 94.1]}], "localised_orbitals": [{"eV": 0.16, "spin": "up", "filling": 1.0, "share_on_the_near_atoms": 0.81, "largest_shares": {"C155": 0.38, "C154": 0.12, "C152": 0.11}}, {"eV": 0.76, "spin": "up", "filling": 1.0, "share_on_the_near_atoms": 0.81, "largest_shares": {"C155": 0.41, "C152": 0.08, "C154": 0.07}}, {"eV": 2.91, "spin": "down", "filling": 0.0, "share_on_the_near_atoms": 0.56, "largest_shares": {"C155": 0.2, "Si170": 0.06, "Si137": 0.04, "C152": 0.03}}, {"eV": 3.17, "spin": "down", "filling": 0.0, "share_on_the_near_atoms": 0.59, "largest_shares": {"C155": 0.26, "C154": 0.04}}], "included_correction_for_periodic_images_eV": 0.1, "near_atoms_angstrom": {"C155": [0.58, 0.24, -0.36], "C154": [1.42, -0.94, -0.59], "C152": [0.6, 1.69, -0.68], "O261": [-1.97, -0.47, -0.88], "Si167": [0.91, -2.73, -0.05], "Si166": [-2.16, -2.11, -0.19], "O253": [-2.1, -1.75, 1.37], "Si171": [-0.7, 2.97, 0.01], "Si178": [-3.01, 0.84, -0.17], "Si139": [1.4, -1.1, -2.59], "Si137": [-1.66, -0.4, -2.68], "Si140": [0.53, 1.8, -2.61], "Si173": [2.32, 2.27, -0.2], "O223": [0.79, -2.84, 1.58], "Si170": [3.32, -0.56, -0.15], "C151": [-0.79, -3.26, -0.72], "C122": [-0.34, -1.61, -3.18], "C123": [-1.2, 1.31, -3.2], "C127": [1.78, 0.59, -3.29], "Si194": [-2.56, -2.17, 2.89], "O265": [-1.18, -2.81, 3.45], "C159": [-3.86, -2.6, -0.66], "O248": [-3.05, -0.77, 3.57], "C133": [-3.34, -0.92, -3.29], "C128": [0.92, 3.53, -3.22]}}, "change of HSE06's formation energy in a cell of twice the area, eV": -0.1, "higher_forms_without_the_electronic_search": {"r²SCAN": [{"eV_higher": 0.27, "net_spin_moment_mu_B": 1, "new_bonds_angstrom": {"Si137–O261": 1.65, "C152–C154": 1.41, "C152–C155": 1.42, "Si166–Si194": 2.35, "Si178–O253": 1.7}, "broken_bonds_angstrom": {"Si137–C152": 3.49, "C152–Si166": 3.73, "C152–Si178": 3.84, "Si194–O261": 3.09}}, {"eV_higher": 0.36, "net_spin_moment_mu_B": 1, "new_bonds_angstrom": {"Si137–O261": 1.8, "C152–C154": 1.53, "C152–C155": 1.58, "C152–O253": 1.43, "Si166–Si194": 2.33, "Si178–O261": 1.83}, "broken_bonds_angstrom": {"Si137–C152": 3.49, "C152–Si166": 3.38, "C152–Si178": 3.61, "Si194–O261": 3.03}}, {"eV_higher": 1.03, "net_spin_moment_mu_B": 1, "new_bonds_angstrom": {"C152–C154": 1.48, "C154–C155": 1.54, "C154–O253": 1.35}, "broken_bonds_angstrom": {"Si139–C154": 3.52, "C154–Si167": 3.5, "C154–Si170": 4.03}}, {"eV_higher": 1.08, "net_spin_moment_mu_B": 1, "new_bonds_angstrom": {"Si137–Si166": 2.43, "C152–C154": 1.53, "C152–C155": 1.56, "C152–O253": 1.44, "Si178–O261": 1.85}, "broken_bonds_angstrom": {"Si137–C152": 3.42, "C152–Si166": 3.34, "C152–Si178": 3.72}}, {"eV_higher": 1.65, "net_spin_moment_mu_B": 1, "new_bonds_angstrom": {"Si137–Si166": 2.53, "C152–C154": 1.5, "C152–C155": 1.52, "C152–O253": 1.35}, "broken_bonds_angstrom": {"Si137–C152": 3.45, "C152–Si166": 3.44, "C152–Si178": 3.67}}, {"eV_higher": 2.73, "net_spin_moment_mu_B": 1, "new_bonds_angstrom": {"Si166–O253": 1.69}, "broken_bonds_angstrom": {"C159–Si166": 2.99}}, {"eV_higher": 2.81, "net_spin_moment_mu_B": 1, "new_bonds_angstrom": {"C152–O253": 1.59}}]}}, {"charge": "0", "formation_energy_eV": {"HSE06": 7.15, "HISS": 7.52, "r²SCAN": 7.11}, "in_HSE06": {"net_spin_moment_mu_B": 2, "atoms": [{"atom": "O253", "bonds_angstrom": {"Si194": 1.677, "Si178": 1.693}, "bond_angles_degrees": [120.7], "iao_charge": -0.89, "iao_charge_in_the_clean_stack": -0.9}, {"atom": "C152", "bonds_angstrom": {"C154": 1.472, "C155": 1.488}, "bond_angles_degrees": [138.2], "iao_charge": -0.1, "iao_charge_in_the_clean_stack": -1.11}, {"atom": "C154", "bonds_angstrom": {"C152": 1.472, "Si167": 1.93, "Si170": 1.979, "Si139": 1.982}, "bond_angles_degrees": [100.7, 103.4, 105.8, 110.6, 110.8, 123.3], "iao_charge": -0.7, "iao_charge_in_the_clean_stack": -1.03}, {"atom": "C155", "bonds_angstrom": {"C152": 1.488, "Si173": 1.876, "Si140": 1.924, "Si171": 1.973}, "bond_angles_degrees": [104.2, 104.6, 106.2, 107.4, 107.7, 125.4], "iao_charge": -0.76, "iao_charge_in_the_clean_stack": -1.07}, {"atom": "Si137", "bonds_angstrom": {"O261": 1.647, "C122": 1.857, "C133": 1.863, "C123": 1.876}, "bond_angles_degrees": [100.0, 106.5, 109.9, 111.6, 113.8, 114.8], "iao_charge": 1.27, "iao_charge_in_the_clean_stack": 1.07}, {"atom": "Si166", "bonds_angstrom": {"O261": 1.676, "C159": 1.854, "C151": 1.897, "Si194": 2.343}, "bond_angles_degrees": [98.3, 104.0, 106.4, 110.3, 116.2, 119.0], "iao_charge": 0.91, "iao_charge_in_the_clean_stack": 1.26}, {"atom": "Si178", "bonds_angstrom": {"O271": 1.689, "O253": 1.693, "C153": 1.859, "C160": 1.895}, "bond_angles_degrees": [92.4, 98.4, 105.1, 108.0, 112.4, 133.6], "iao_charge": 1.42, "iao_charge_in_the_clean_stack": 1.28}, {"atom": "Si194", "bonds_angstrom": {"O265": 1.631, "O248": 1.654, "O253": 1.677, "Si166": 2.343}, "bond_angles_degrees": [85.4, 96.3, 105.4, 106.5, 130.4, 136.0], "iao_charge": 1.4, "iao_charge_in_the_clean_stack": 1.81}], "distances_across_the_defect_angstrom": {"C152–C154": 1.47, "C152–C155": 1.49, "C154–C155": 2.77, "O253–C152": 2.87, "O253–C155": 3.35, "O253–C154": 3.92}, "new_bonds_angstrom": {"Si137–O261": 1.65, "C152–C154": 1.47, "C152–C155": 1.49, "Si166–Si194": 2.34, "Si178–O253": 1.69}, "broken_bonds_angstrom": {"Si137–C152": 3.3, "C152–Si166": 3.61, "C152–Si178": 3.74, "Si194–O261": 3.07}, "largest_move_of_a_host_atom_angstrom": {"within 5 Å": 2.87, "beyond": 0.52}, "hirshfeld_spins": {"C152": 1.11}, "hyperfine_couplings_MHz": [{"atom": "C152", "isotope": "C-13", "isotropic": 220.1, "principal_values": [153.0, 252.9, 254.3]}, {"atom": "Si170", "isotope": "Si-29", "isotropic": -63.3, "principal_values": [-72.0, -59.6, -58.3]}, {"atom": "Si139", "isotope": "Si-29", "isotropic": -53.6, "principal_values": [-60.8, -50.6, -49.5]}, {"atom": "Si140", "isotope": "Si-29", "isotropic": -45.4, "principal_values": [-51.5, -42.8, -41.8]}], "localised_orbitals": [{"eV": 0.84, "spin": "up", "filling": 1.0, "share_on_the_near_atoms": 0.83, "largest_shares": {"C152": 0.4, "C154": 0.12, "C155": 0.1}}, {"eV": 1.35, "spin": "up", "filling": 1.0, "share_on_the_near_atoms": 0.81, "largest_shares": {"C152": 0.42, "C155": 0.09, "C154": 0.07}}], "included_correction_for_periodic_images_eV": 0.0, "near_atoms_angstrom": {"C152": [0.62, 0.21, -0.39], "C154": [1.47, -0.96, -0.65], "C155": [0.62, 1.67, -0.69], "O253": [-1.8, 0.25, 1.14], "O261": [-1.82, -0.73, -1.1], "Si167": [0.98, -2.76, -0.14], "Si166": [-2.13, -2.13, -0.23], "Si171": [-0.67, 2.98, 0.01], "Si194": [-2.1, -1.2, 1.92], "Si178": [-2.99, 0.98, 0.18], "Si139": [1.44, -1.13, -2.63], "Si137": [-1.61, -0.49, -2.72], "Si140": [0.55, 1.77, -2.61], "Si173": [2.34, 2.24, -0.2], "O223": [0.97, -2.89, 1.49], "Si170": [3.35, -0.59, -0.17], "C151": [-0.74, -3.31, -0.75], "C153": [-2.38, 2.54, -0.63], "C123": [-1.17, 1.27, -3.2], "C122": [-0.27, -1.65, -3.26], "O265": [-1.12, -2.14, 2.81], "O271": [-3.86, 1.5, 1.53], "O248": [-3.23, -0.61, 2.98], "C160": [-4.44, 0.31, -0.84], "C159": [-3.85, -2.65, -0.68], "C133": [-3.31, -0.96, -3.33]}}, "change of HSE06's formation energy in a cell of twice the area, eV": -0.13, "higher_forms_without_the_electronic_search": {"r²SCAN": [{"eV_higher": 0.33, "net_spin_moment_mu_B": 0, "new_bonds_angstrom": {"Si137–O261": 1.65, "C152–C154": 1.48, "C152–C155": 1.5, "Si166–Si194": 2.34, "Si178–O253": 1.69}, "broken_bonds_angstrom": {"Si137–C152": 3.7, "C152–Si166": 3.76, "C152–Si178": 3.89, "Si194–O261": 3.08}}, {"eV_higher": 0.43, "net_spin_moment_mu_B": 0, "new_bonds_angstrom": {"Si137–Si166": 2.44, "C152–C154": 1.58, "C152–C155": 1.57, "C152–O253": 1.21, "Si178–O261": 1.66}, "broken_bonds_angstrom": {"Si137–C152": 3.63, "C152–Si166": 3.47, "C152–Si178": 3.78, "Si194–O253": 4.12, "Si194–O261": 3.83}}, {"eV_higher": 0.93, "net_spin_moment_mu_B": 0, "new_bonds_angstrom": {"C152–C154": 1.48, "C154–C155": 1.54, "C154–O253": 1.35}, "broken_bonds_angstrom": {"Si139–C154": 3.53, "C154–Si167": 3.43, "C154–Si170": 3.92}}, {"eV_higher": 1.02, "net_spin_moment_mu_B": 0, "new_bonds_angstrom": {"Si137–O261": 1.79, "Si140–C152": 1.94, "C152–C155": 1.5, "C152–Si171": 1.98, "C152–Si173": 1.92, "C154–C155": 1.49, "Si166–O253": 1.58, "Si178–O261": 1.84}, "broken_bonds_angstrom": {"Si137–C152": 3.63, "Si140–C155": 3.0, "C152–Si166": 4.61, "C152–Si178": 3.69, "C155–Si171": 3.02, "C155–Si173": 2.59, "Si194–O261": 4.23}}, {"eV_higher": 1.15, "net_spin_moment_mu_B": 0, "new_bonds_angstrom": {"C152–C160": 1.7, "Si178–O253": 1.72}, "broken_bonds_angstrom": {"C160–Si178": 2.56}}, {"eV_higher": 1.29, "net_spin_moment_mu_B": 0, "new_bonds_angstrom": {"Si137–Si166": 2.37, "C152–C154": 1.56, "C152–C155": 1.6, "C152–O253": 1.55, "Si178–O261": 1.83}, "broken_bonds_angstrom": {"Si137–C152": 3.1, "C152–Si166": 3.13, "C152–Si178": 3.55}}, {"eV_higher": 1.46, "net_spin_moment_mu_B": 0, "new_bonds_angstrom": {"C152–O253": 1.59}}, {"eV_higher": 1.57, "net_spin_moment_mu_B": 0, "new_bonds_angstrom": {"Si167–O253": 1.71}, "broken_bonds_angstrom": {"C162–Si167": 2.89}}, {"eV_higher": 1.71, "net_spin_moment_mu_B": 0}, {"eV_higher": 2.75, "net_spin_moment_mu_B": 2, "new_bonds_angstrom": {"Si137–Si166": 2.43, "C152–C154": 1.57, "C152–C155": 1.57, "C152–O261": 1.21, "Si166–O253": 1.67, "Si178–O253": 1.66}, "broken_bonds_angstrom": {"Si137–C152": 3.64, "C152–Si166": 3.47, "C152–Si178": 3.78, "Si166–O261": 3.54, "Si194–O253": 3.09, "Si194–O261": 4.42}}]}}, {"charge": "−1", "formation_energy_eV": {"HSE06": 9.58, "HISS": 10.35, "r²SCAN": 8.93}, "in_HSE06": {"net_spin_moment_mu_B": 1, "atoms": [{"atom": "O253", "bonds_angstrom": {"Si194": 1.658, "Si178": 1.716}, "bond_angles_degrees": [118.9], "iao_charge": -0.91, "iao_charge_in_the_clean_stack": -0.9}, {"atom": "C152", "bonds_angstrom": {"C160": 1.676, "Si178": 1.806, "Si166": 1.919, "Si137": 1.947}, "bond_angles_degrees": [96.1, 101.9, 111.4, 111.8, 111.9, 124.0], "iao_charge": -0.81, "iao_charge_in_the_clean_stack": -1.11}, {"atom": "C154", "bonds_angstrom": {"Si167": 1.828, "Si139": 1.891, "Si170": 1.894}, "bond_angles_degrees": [107.8, 111.5, 121.4], "iao_charge": -0.85, "iao_charge_in_the_clean_stack": -1.03}, {"atom": "C155", "bonds_angstrom": {"Si173": 1.811, "Si140": 1.821, "Si171": 1.827}, "bond_angles_degrees": [108.1, 113.1, 113.1], "iao_charge": -1.17, "iao_charge_in_the_clean_stack": -1.07}, {"atom": "C160", "bonds_angstrom": {"C152": 1.676, "Si145": 1.826, "Si175": 1.858, "Si176": 2.004}, "bond_angles_degrees": [88.2, 102.6, 105.3, 105.4, 113.7, 140.3], "iao_charge": -0.81, "iao_charge_in_the_clean_stack": -1.11}, {"atom": "Si178", "bonds_angstrom": {"O271": 1.691, "O253": 1.716, "C152": 1.806, "C153": 1.899}, "bond_angles_degrees": [95.1, 100.8, 104.3, 104.7, 117.6, 135.2], "iao_charge": 1.45, "iao_charge_in_the_clean_stack": 1.28}], "distances_across_the_defect_angstrom": {"O253–C152": 2.79, "C154–C155": 3.28, "O253–C155": 3.32, "O253–C154": 3.83, "C152–C155": 3.91, "C152–C154": 4.39}, "new_bonds_angstrom": {"C152–C160": 1.68, "Si178–O253": 1.72}, "broken_bonds_angstrom": {"C160–Si178": 2.59}, "largest_move_of_a_host_atom_angstrom": {"within 5 Å": 0.98, "beyond": 0.3}, "hirshfeld_spins": {"C154": 0.56, "C155": 0.1}, "hyperfine_couplings_MHz": [{"atom": "C154", "isotope": "C-13", "isotropic": 127.5, "principal_values": [66.5, 67.8, 248.2]}, {"atom": "C155", "isotope": "C-13", "isotropic": 57.6, "principal_values": [47.1, 47.3, 78.2]}, {"atom": "Si170", "isotope": "Si-29", "isotropic": 33.2, "principal_values": [30.5, 33.5, 35.7]}, {"atom": "Si167", "isotope": "Si-29", "isotropic": 31.4, "principal_values": [27.7, 32.0, 34.6]}], "localised_orbitals": [{"eV": 0.35, "spin": "up", "filling": 1.0, "share_on_the_near_atoms": 0.4, "largest_shares": {"C154": 0.23, "C157": 0.1, "C155": 0.05}}, {"eV": 1.19, "spin": "up", "filling": 1.0, "share_on_the_near_atoms": 0.73, "largest_shares": {"C155": 0.48, "C154": 0.09}}, {"eV": 1.21, "spin": "down", "filling": 1.0, "share_on_the_near_atoms": 0.72, "largest_shares": {"C155": 0.47}}, {"eV": 2.99, "spin": "down", "filling": 0.0, "share_on_the_near_atoms": 0.76, "largest_shares": {"C154": 0.49, "C155": 0.09}}], "included_correction_for_periodic_images_eV": 0.09, "near_atoms_angstrom": {"O253": [-1.21, 0.13, 1.46], "C155": [0.58, 1.89, -0.72], "C154": [1.65, -1.22, -0.7], "Si178": [-2.29, 0.92, 0.38], "C152": [-2.65, -0.31, -0.89], "Si167": [0.98, -2.82, -0.14], "Si139": [1.39, -1.11, -2.57], "Si140": [0.51, 1.79, -2.53], "Si166": [-2.35, -2.1, -0.24], "Si171": [-0.57, 3.12, -0.02], "Si173": [2.3, 2.17, -0.23], "Si137": [-1.77, -0.37, -2.63], "Si194": [-1.78, -1.11, 2.4], "C151": [-0.82, -3.2, -0.71], "Si170": [3.38, -0.63, -0.2], "O223": [1.04, -2.95, 1.49], "C153": [-2.28, 2.57, -0.56], "O261": [-2.59, -2.06, 1.38], "O271": [-3.48, 1.22, 1.55], "C160": [-4.28, 0.04, -1.02], "Si175": [-5.16, -1.41, -0.27], "Si145": [-4.58, 0.24, -2.81], "Si176": [5.43, 1.23, -0.21]}}, "change of HSE06's formation energy in a cell of twice the area, eV": -0.01, "higher_forms_without_the_electronic_search": {"HSE06": [{"eV_higher": 0.22, "net_spin_moment_mu_B": 1}], "r²SCAN": [{"eV_higher": 0.16, "net_spin_moment_mu_B": 1, "new_bonds_angstrom": {"C152–C160": 1.71, "Si178–O253": 1.72}, "broken_bonds_angstrom": {"C160–Si178": 2.6}}, {"eV_higher": 0.2, "net_spin_moment_mu_B": 1, "new_bonds_angstrom": {"Si167–O253": 1.71}, "broken_bonds_angstrom": {"C162–Si167": 3.07}}, {"eV_higher": 0.23, "net_spin_moment_mu_B": 3, "new_bonds_angstrom": {"Si191–O253": 1.93}}, {"eV_higher": 0.45, "net_spin_moment_mu_B": 1, "new_bonds_angstrom": {"Si166–O253": 1.72}, "broken_bonds_angstrom": {"C159–Si166": 2.84}}, {"eV_higher": 0.53, "net_spin_moment_mu_B": 1, "new_bonds_angstrom": {"C152–O253": 1.59}}, {"eV_higher": 0.85, "net_spin_moment_mu_B": 1, "new_bonds_angstrom": {"Si139–Si167": 2.61, "C152–C154": 1.53, "C154–C155": 1.59, "C154–O253": 1.44}, "broken_bonds_angstrom": {"Si139–C154": 3.44, "C154–Si167": 3.31, "C154–Si170": 3.83}}, {"eV_higher": 0.93, "net_spin_moment_mu_B": 1, "new_bonds_angstrom": {"Si137–O261": 1.65, "C152–C154": 1.55, "C152–C155": 1.59, "Si166–Si194": 2.34, "Si178–O253": 1.7}, "broken_bonds_angstrom": {"Si137–C152": 3.93, "C152–Si166": 4.01, "C152–Si178": 4.15, "Si194–O261": 3.07}}, {"eV_higher": 1.68, "net_spin_moment_mu_B": 1, "new_bonds_angstrom": {"C154–O253": 1.44}, "broken_bonds_angstrom": {"Si139–C154": 2.83}}]}}, {"charge": "−2", "formation_energy_eV": {"HSE06": 11.69, "HISS": 12.81, "r²SCAN": 10.49}, "in_HSE06": {"net_spin_moment_mu_B": 2, "atoms": [{"atom": "O253", "bonds_angstrom": {"Si194": 1.591, "Si191": 1.852}, "bond_angles_degrees": [89.0], "iao_charge": -0.99, "iao_charge_in_the_clean_stack": -0.9}, {"atom": "C152", "bonds_angstrom": {"Si166": 1.829, "Si178": 1.841, "Si137": 1.842}, "bond_angles_degrees": [111.5, 114.1, 115.3], "iao_charge": -0.91, "iao_charge_in_the_clean_stack": -1.11}, {"atom": "C154", "bonds_angstrom": {"Si167": 1.834, "Si139": 1.887, "Si170": 1.888}, "bond_angles_degrees": [109.4, 109.7, 121.4], "iao_charge": -0.88, "iao_charge_in_the_clean_stack": -1.03}, {"atom": "C155", "bonds_angstrom": {"Si173": 1.809, "Si140": 1.824, "Si171": 1.827}, "bond_angles_degrees": [107.9, 114.9, 115.1], "iao_charge": -1.07, "iao_charge_in_the_clean_stack": -1.07}], "distances_across_the_defect_angstrom": {"O253–C152": 3.23, "C154–C155": 3.29, "C152–C155": 3.3, "C152–C154": 3.49, "O253–C155": 4.13, "O253–C154": 4.34}, "new_bonds_angstrom": {"Si191–O253": 1.85}, "largest_move_of_a_host_atom_angstrom": {"within 5 Å": 1.24, "beyond": 0.15}, "hirshfeld_spins": {"C152": 0.52, "C154": 0.51, "C155": 0.3}, "hyperfine_couplings_MHz": [{"atom": "C152", "isotope": "C-13", "isotropic": 70.0, "principal_values": [41.7, 42.0, 126.3]}, {"atom": "C154", "isotope": "C-13", "isotropic": 68.5, "principal_values": [40.4, 41.0, 124.1]}, {"atom": "C155", "isotope": "C-13", "isotropic": 64.9, "principal_values": [48.6, 49.1, 96.9]}, {"atom": "Si167", "isotope": "Si-29", "isotropic": 14.3, "principal_values": [12.8, 14.6, 15.6]}], "localised_orbitals": [{"eV": 0.42, "spin": "up", "filling": 1.0, "share_on_the_near_atoms": 0.35, "largest_shares": {"C152": 0.1, "C154": 0.07, "C155": 0.07, "C157": 0.06}}, {"eV": 0.96, "spin": "up", "filling": 1.0, "share_on_the_near_atoms": 0.63, "largest_shares": {"C152": 0.27, "C154": 0.18, "C155": 0.07, "C157": 0.05}}, {"eV": 1.28, "spin": "up", "filling": 1.0, "share_on_the_near_atoms": 0.7, "largest_shares": {"C155": 0.39, "C154": 0.14}}, {"eV": 1.59, "spin": "down", "filling": 1.0, "share_on_the_near_atoms": 0.72, "largest_shares": {"C155": 0.33, "C154": 0.13, "C152": 0.11}}, {"eV": 3.21, "spin": "down", "filling": 0.0, "share_on_the_near_atoms": 0.77, "largest_shares": {"C155": 0.24, "C152": 0.24, "C154": 0.11}}, {"eV": 3.45, "spin": "down", "filling": 0.0, "share_on_the_near_atoms": 0.75, "largest_shares": {"C154": 0.34, "C152": 0.22}}], "included_correction_for_periodic_images_eV": 0.44, "near_atoms_angstrom": {"C152": [-1.83, -0.43, -0.76], "C155": [0.51, 1.89, -0.74], "C154": [1.57, -1.23, -0.68], "O253": [-1.27, -0.1, 2.41], "Si167": [0.92, -2.83, -0.08], "Si166": [-2.15, -2.13, -0.15], "Si137": [-1.64, -0.39, -2.59], "Si178": [-2.97, 0.86, -0.1], "Si171": [-0.74, 3.0, -0.01], "Si139": [1.38, -1.12, -2.55], "Si173": [2.21, 2.2, -0.22], "Si140": [0.49, 1.8, -2.56], "Si170": [3.28, -0.6, -0.18], "O223": [0.83, -2.92, 1.56], "C151": [-0.79, -3.33, -0.72], "O261": [-2.39, -2.28, 1.44], "Si194": [-1.91, -1.51, 2.78], "Si191": [-2.8, 0.72, 3.04]}}, "change of HSE06's formation energy in a cell of twice the area, eV": 0.05, "higher_forms_without_the_electronic_search": {"HSE06": [{"eV_higher": 0.21, "net_spin_moment_mu_B": 2}], "r²SCAN": [{"eV_higher": 0.14, "net_spin_moment_mu_B": 2}, {"eV_higher": 0.43, "net_spin_moment_mu_B": 2, "new_bonds_angstrom": {"Si166–O253": 1.89}}, {"eV_higher": 0.5, "net_spin_moment_mu_B": 2, "new_bonds_angstrom": {"Si167–O253": 1.74}, "broken_bonds_angstrom": {"C162–Si167": 2.89}}, {"eV_higher": 0.64, "net_spin_moment_mu_B": 0, "new_bonds_angstrom": {"Si191–O253": 1.86}}, {"eV_higher": 0.8, "net_spin_moment_mu_B": 0}, {"eV_higher": 0.84, "net_spin_moment_mu_B": 0, "new_bonds_angstrom": {"Si167–O253": 1.72}, "broken_bonds_angstrom": {"C162–Si167": 2.99}}, {"eV_higher": 1.13, "net_spin_moment_mu_B": 0, "new_bonds_angstrom": {"Si166–O253": 1.84}}, {"eV_higher": 1.36, "net_spin_moment_mu_B": 0, "new_bonds_angstrom": {"C152–O253": 1.59}}, {"eV_higher": 2.28, "net_spin_moment_mu_B": 0, "new_bonds_angstrom": {"C154–O253": 1.43}, "broken_bonds_angstrom": {"Si139–C154": 2.82}}]}}, {"charge": "−3", "formation_energy_eV": {"HSE06": 14.67, "HISS": 16.23, "r²SCAN": 13.08}, "in_HSE06": {"net_spin_moment_mu_B": 1, "atoms": [{"atom": "O253", "bonds_angstrom": {"Si194": 1.592, "Si191": 1.824}, "bond_angles_degrees": [89.6], "iao_charge": -0.98, "iao_charge_in_the_clean_stack": -0.9}, {"atom": "C152", "bonds_angstrom": {"Si166": 1.771, "Si137": 1.788, "Si178": 1.803}, "bond_angles_degrees": [110.6, 111.8, 113.2], "iao_charge": -1.2, "iao_charge_in_the_clean_stack": -1.11}, {"atom": "C154", "bonds_angstrom": {"Si167": 1.833, "Si170": 1.888, "Si139": 1.892}, "bond_angles_degrees": [109.9, 110.0, 123.3], "iao_charge": -0.83, "iao_charge_in_the_clean_stack": -1.03}, {"atom": "C155", "bonds_angstrom": {"Si173": 1.772, "Si140": 1.793, "Si171": 1.797}, "bond_angles_degrees": [108.5, 114.4, 115.6], "iao_charge": -1.2, "iao_charge_in_the_clean_stack": -1.07}], "distances_across_the_defect_angstrom": {"C152–C155": 3.28, "O253–C152": 3.3, "C154–C155": 3.33, "C152–C154": 3.45, "O253–C155": 4.22, "O253–C154": 4.41}, "new_bonds_angstrom": {"Si191–O253": 1.82}, "largest_move_of_a_host_atom_angstrom": {"within 5 Å": 1.29, "beyond": 0.17}, "hirshfeld_spins": {"C154": 0.57}, "hyperfine_couplings_MHz": [{"atom": "C154", "isotope": "C-13", "isotropic": 134.9, "principal_values": [71.9, 73.1, 259.7]}, {"atom": "C155", "isotope": "C-13", "isotropic": 26.1, "principal_values": [19.8, 20.0, 38.6]}, {"atom": "Si167", "isotope": "Si-29", "isotropic": 36.0, "principal_values": [33.2, 36.2, 38.5]}, {"atom": "C157", "isotope": "C-13", "isotropic": 21.7, "principal_values": [15.6, 15.9, 33.4]}], "localised_orbitals": [{"eV": 1.86, "spin": "down", "filling": 1.0, "share_on_the_near_atoms": 0.7, "largest_shares": {"C155": 0.27, "C152": 0.2, "C154": 0.07}}, {"eV": 2.12, "spin": "up", "filling": 1.0, "share_on_the_near_atoms": 0.72, "largest_shares": {"C155": 0.28, "C152": 0.18, "C154": 0.12}}, {"eV": 2.64, "spin": "up", "filling": 1.0, "share_on_the_near_atoms": 0.76, "largest_shares": {"C152": 0.35, "C155": 0.24}}, {"eV": 2.8, "spin": "down", "filling": 1.0, "share_on_the_near_atoms": 0.77, "largest_shares": {"C152": 0.33, "C155": 0.26}}, {"eV": 4.0, "spin": "down", "filling": 0.0, "share_on_the_near_atoms": 0.66, "largest_shares": {"C154": 0.43}}], "included_correction_for_periodic_images_eV": 0.99, "near_atoms_angstrom": {"C152": [-1.77, -0.44, -0.74], "C155": [0.53, 1.91, -0.74], "C154": [1.59, -1.25, -0.68], "O253": [-1.25, -0.12, 2.51], "Si167": [0.9, -2.84, -0.08], "Si166": [-2.15, -2.08, -0.18], "Si137": [-1.64, -0.4, -2.52], "Si178": [-2.92, 0.8, -0.12], "Si171": [-0.71, 2.99, -0.03], "Si139": [1.37, -1.12, -2.56], "Si173": [2.2, 2.22, -0.24], "Si140": [0.49, 1.8, -2.53], "Si170": [3.28, -0.59, -0.18], "O223": [0.81, -2.92, 1.56], "C151": [-0.8, -3.33, -0.72], "O261": [-2.37, -2.28, 1.42], "Si194": [-1.93, -1.54, 2.78], "Si191": [-2.79, 0.71, 3.03]}}, "change of HSE06's formation energy in a cell of twice the area, eV": 0.11, "higher_forms_without_the_electronic_search": {"r²SCAN": [{"eV_higher": 0.09, "net_spin_moment_mu_B": 1, "new_bonds_angstrom": {"Si191–O253": 1.85}}, {"eV_higher": 0.27, "net_spin_moment_mu_B": 1}, {"eV_higher": 0.57, "net_spin_moment_mu_B": 1, "new_bonds_angstrom": {"Si167–O253": 1.73}, "broken_bonds_angstrom": {"C162–Si167": 2.99}}, {"eV_higher": 2.77, "net_spin_moment_mu_B": 1, "new_bonds_angstrom": {"C154–O253": 1.44}, "broken_bonds_angstrom": {"Si139–C154": 3.16}}]}}, {"charge": "−4", "formation_energy_eV": {"HSE06": 18.28, "HISS": 20.34, "r²SCAN": 16.2}, "in_HSE06": {"net_spin_moment_mu_B": 0, "atoms": [{"atom": "O253", "bonds_angstrom": {"Si194": 1.593, "Si191": 1.811}, "bond_angles_degrees": [89.9], "iao_charge": -0.98, "iao_charge_in_the_clean_stack": -0.9}, {"atom": "C152", "bonds_angstrom": {"Si166": 1.767, "Si137": 1.778, "Si178": 1.788}, "bond_angles_degrees": [110.1, 112.8, 114.4], "iao_charge": -1.21, "iao_charge_in_the_clean_stack": -1.11}, {"atom": "C154", "bonds_angstrom": {"Si167": 1.774, "Si139": 1.816, "Si170": 1.83}, "bond_angles_degrees": [108.1, 108.9, 120.9], "iao_charge": -1.16, "iao_charge_in_the_clean_stack": -1.03}, {"atom": "C155", "bonds_angstrom": {"Si173": 1.767, "Si171": 1.777, "Si140": 1.782}, "bond_angles_degrees": [107.9, 115.8, 117.0], "iao_charge": -1.22, "iao_charge_in_the_clean_stack": -1.07}], "distances_across_the_defect_angstrom": {"C152–C155": 3.3, "O253–C152": 3.33, "C154–C155": 3.33, "C152–C154": 3.44, "O253–C155": 4.23, "O253–C154": 4.39}, "new_bonds_angstrom": {"Si191–O253": 1.81}, "largest_move_of_a_host_atom_angstrom": {"within 5 Å": 1.3, "beyond": 0.17}, "localised_orbitals": [{"eV": 2.27, "spin": "both", "filling": 1.0, "share_on_the_near_atoms": 0.68, "largest_shares": {"C155": 0.21, "C152": 0.15, "C154": 0.15}}, {"eV": 3.29, "spin": "both", "filling": 1.0, "share_on_the_near_atoms": 0.77, "largest_shares": {"C152": 0.3, "C155": 0.23, "C154": 0.08}}, {"eV": 3.43, "spin": "both", "filling": 1.0, "share_on_the_near_atoms": 0.74, "largest_shares": {"C154": 0.34, "C155": 0.14, "C152": 0.11}}], "included_correction_for_periodic_images_eV": 1.72, "near_atoms_angstrom": {"C152": [-1.8, -0.42, -0.74], "C154": [1.55, -1.21, -0.66], "C155": [0.51, 1.94, -0.75], "O253": [-1.25, -0.1, 2.53], "Si167": [0.94, -2.79, -0.11], "Si166": [-2.13, -2.07, -0.18], "Si137": [-1.63, -0.4, -2.51], "Si139": [1.38, -1.12, -2.47], "Si178": [-2.94, 0.81, -0.13], "Si171": [-0.73, 3.01, -0.04], "Si173": [2.18, 2.2, -0.24], "Si140": [0.48, 1.8, -2.52], "Si170": [3.23, -0.65, -0.22], "O223": [0.84, -2.94, 1.55], "C151": [-0.79, -3.31, -0.72], "O261": [-2.36, -2.26, 1.43], "Si194": [-1.91, -1.52, 2.78], "Si191": [-2.79, 0.71, 3.02]}}, "change of HSE06's formation energy in a cell of twice the area, eV": 0.01, "higher_forms_without_the_electronic_search": {"r²SCAN": [{"eV_higher": 0.64, "net_spin_moment_mu_B": 0, "new_bonds_angstrom": {"Si167–O253": 1.74}, "broken_bonds_angstrom": {"C162–Si167": 3.06}}]}}], "to_add_to_HSE06's_formation_energies_eV": {"with Si from 4H-SiC that is in equilibrium with the element C": -0.55}, "charges_tried_and_not_held": {"r²SCAN": {"+4": "a hole lay in the stack's own filled states, wholly or in part"}}, "agreement_of_the_functionals": {"formation_energies_of_one_sign": "7 of 7"}, "run_times": ["r²SCAN relaxation in our DFT code, 74 runs (279 to 280 atoms): 40 to 1,235 s each on 16 vCPUs (AMD EPYC, AMD EPYC 9755, Intel Xeon, Intel Xeon 6975P-C).", "search of the defect's forms with the learned potential PET-MAD, 2 runs (279 atoms): 445 to 599 s each on 16 vCPUs (AMD EPYC).", "r²SCAN single point with a search for lower states in our DFT code, 10 runs (279 to 280 atoms): 90 to 527 s each on 16 vCPUs (AMD EPYC, Intel Xeon).", "r²SCAN rough single points on the proposed forms in our DFT code, 5 runs (279 atoms): 104 to 348 s each on 16 vCPUs (Intel Xeon, Intel Xeon 6975P-C).", "relaxations with a learned potential, and not DFT, 14 runs (279 atoms): 7 to 20 s each on one shared H100.", "HSE06 relaxation in our DFT code, 11 runs (279 to 280 atoms): 263 to 2,095 s each on 16 vCPUs (AMD EPYC, Intel Xeon).", "HSE06 single point with a search for lower states in our DFT code (280 atoms): 31 s on one H200.", "HSE06 single point with a search for lower states in our DFT code, 17 runs (279 atoms): 31 to 109 s each on one H100.", "HISS single point with a search for lower states in our DFT code, 7 runs (279 atoms): 53 to 101 s each on one H100.", "HISS single point with a search for lower states in our DFT code (280 atoms): 70 s on one H200.", "TASK single point with a search for lower states in our DFT code, 7 runs (279 atoms): 11 to 30 s each on one H100.", "TASK single point with a search for lower states in our DFT code (280 atoms): 89 s on 16 vCPUs (AMD EPYC).", "r²SCAN relaxation in our DFT code (280 atoms): 14 s on one H100.", "HSE06 relaxation in our DFT code (560 atoms): 70 s on one H200.", "HSE06 relaxation in our DFT code, 7 runs (559 atoms): 34 to 80 s each on one H100."]}